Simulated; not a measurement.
{"formula": "C10H8N2O5", "space_group": "Ima2", "property": "effective masses", "method": {"name": "r²SCAN+rVV10 without spin–orbit coupling or phonons, as the bare bands' conductivity masses, averaged over each edge's carriers at 300 K", "program": "The DFT code and BoltzTraP2 26.3.1", "known_error": "We have no test on crystals of molecules or on bands as narrow as its electrons', whose masses depend strongly on the functional, and whose real carriers often hop as small polarons."}, "notes": ["A carrier's mass is the harmonic mean over directions.", "The distance to the next band is the least at one k-point, among the states within 0.1 eV of the edge.", "Values are capped at 50 mₑ. A heavier mass is only rough, and the interpolation's noise can make it far too light.", "Coordinates of k are in the reciprocal axes of the conventional cell."], "caution": "The crystal's structure or ground state is in some doubt; see the notes after the results.", "values": {"electron_mass_mₑ": 3.6, "electron_masses_by_direction_mₑ": {"along b": 2.0, "along a": 3.2, "along c": "over 50"}, "electron_density_of_states_mass_mₑ": 5.0, "effective_density_of_conduction_states_at_300_K_per_cm3": 2.8e+20, "conduction_bottom_at": "zone-boundary point k = (0, 0.5, 0.5)", "distance_to_the_next_conduction_band_eV": 0.41, "hole_mass_mₑ": 2.6, "hole_masses_by_direction_mₑ": {"along a": 1.5, "along b": 2.1, "along c": "over 50"}, "hole_density_of_states_mass_mₑ": 4.0, "effective_density_of_valence_states_at_300_K_per_cm3": 2e+20, "valence_top_at": "zone-boundary point k = (0, 0.5, 0.5)", "distance_to_the_next_valence_band_eV": 0.04}, "structure": {"cell": {"a": 5.959, "b": 9.065, "c": 17.509}, "sites": [["C", "4b", 0.25, 0.039, 0], ["C", "4b", 0.25, 0.1361, 0.0693], ["C", "4b", 0.25, 0.1694, 0.9535], ["C", "4b", 0.25, 0.2327, 0.518], ["C", "4b", 0.25, 0.5579, 0.2407], ["C", "4b", 0.25, 0.5735, 0.8444], ["C", "4b", 0.25, 0.6092, 0.166], ["C", "4b", 0.25, 0.6567, 0.3014], ["C", "4b", 0.25, 0.6937, 0.786], ["C", "4b", 0.25, 0.7403, 0.6537], ["H", "4b", 0.25, 0.0595, 0.7523], ["H", "4b", 0.25, 0.207, 0.3634], ["H", "4b", 0.25, 0.5336, 0.1179], ["H", "4b", 0.25, 0.5302, 0.9584], ["H", "4b", 0.25, 0.5355, 0.7], ["H", "4b", 0.25, 0.617, 0.3598], ["H", "4b", 0.25, 0.6899, 0.5973], ["H", "4b", 0.25, 0.7198, 0.9339], ["O", "4b", 0.25, 0.0565, 0.3208], ["O", "4b", 0.25, 0.0971, 0.5277], ["O", "4b", 0.25, 0.1194, 0.1392], ["O", "4b", 0.25, 0.1854, 0.8793], ["O", "4b", 0.25, 0.596, 0.488], ["N", "4b", 0.25, 0.6124, 0.917], ["N", "4b", 0.25, 0.6477, 0.713]], "relaxed_in": "r²SCAN+rVV10", "starting_structure": "a measured one from the Crystallography Open Database"}, "ground_state": {"method": "r²SCAN+rVV10", "program": "dft", "energy_above_hull_meV_per_atom": 262, "magnetic_order": "none"}, "notes_on_the_results": {"notes": ["Electrons, whose edge lies at the zone-boundary point k = (0, 0.5, 0.5): 1.97 mₑ along b, 3.22 along a and 150 along c, with a harmonic mean of 3.64. Their density-of-states mass, with all bands and valleys, is 5.05 mₑ. At the edge's own wavevector, the next band lies 0.72 eV higher. Among the states within 0.1 eV of the edge, that vertical distance falls to about 0.41 eV.", "Holes, whose edge lies at the zone-boundary point k = (0, 0.5, 0.5): 1.49 mₑ along a, 2.12 along b and 110 along c, with a harmonic mean of 2.60. Their density-of-states mass, with all bands and valleys, is 3.99 mₑ. At the edge's own wavevector, the next band lies 0.24 eV lower. Among the states within 0.1 eV of the edge, that vertical distance falls to about 0.04 eV.", "The remaining notes are on the crystal's structure and ground state.", "Its volume ends 6% smaller than in the measured structure from which it began. The calculation leaves out thermal and zero-point expansion.", "In our tests on crystals of molecules, so narrow a gap in r²SCAN+rVV10 was typically 25 to 40% narrower than HSE06's, which may itself be too narrow."]}, "run_times": {"this_property": ["r²SCAN+rVV10 single point with band energies, 6 runs (50 atoms, 24 k-points): from 6 s (bands at 2 k-points) to 75 s (bands at 320 k-points) on 16 vCPUs, summing to 4.6 min.", "BoltzTraP2, band interpolation and Boltzmann transport (50 atoms, 5 bands, 339 irreducible k-points): 5 s on 4 vCPUs (AMD EPYC).", "Together these used 73 vCPU-minutes."]}}